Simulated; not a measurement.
{"film": "amorphous In–Ga–Zn oxide (In:Ga:Zn = 3:1:2)", "defect": "two H in an oxygen vacancy", "method": "Plane-wave PAW DFT in VASP 6.6.1, with the potentials In_d, Ga_d_GW, Zn, O and H, at 450 eV, in a periodic amorphous cell of about 72 metal atoms, made self-consistent at the one k-point (¼, ¼, ¼). Each run begins with a rough one in PBEsol, which in a charged cell gives a BRMIX warning, as it starts from neutral atoms. Every run is a single point at a structure that r²SCAN relaxed in our DFT code, in a cell that a learned potential had quenched. A defect's structure is a minimum from a search about one site. It needn't be the lowest there, nor its charge the stable one. The cell has one defect for about 100 O, and a uniform background cancels any charge. Its O are matched to the perfect film's by the least movement, which also names any vacant site, and a distance from the defect is from the nearest of that site and its H. r²SCAN and LAK are meta-GGAs, and HSE06 is a screened hybrid. A shift is a core electron's binding energy, as XPS sees it, less its element's mean in the perfect cell. An initial-state shift has no hole, and is that of the depth of r²SCAN's 1s level, for the metals too. A shift with the hole comes from the cost in total energy of taking an electron from one atom's O 1s, In 3d, Ga 2p or Zn 2p shell and out of the cell, while the valence electrons relax, without spin, and the atoms and the other core electrons are held. That cost less the 1s level's depth is set against its mean over eight O, or two atoms of that metal, drawn at random from the perfect cell, and the difference is added to the initial-state shift. A defect's cell is aligned with the perfect one on the levels of the half of the atoms that lie furthest from the defect. The atoms described are any hydroxyl's O, the nearest metal to any H on metal and, where electrons are trapped, the nearby metal or pair of metals whose spheres gain most s electrons in r²SCAN. Beside an H, those must also match the metals that hold the electrons in our DFT code. If that leaves no O or no metal, the most changed one is added, which is that within 4 Å whose 1s level the defect moves most, up or down. In, Ga and Zn count as bonded to O within 2.65, 2.35 and 2.5 Å, and to H within 2.45, 2.2 and 2.25, and H to O within 1.3.", "film's_making": "The film is modelled by 7 cubic, periodic and stoichiometric cells of 168 atoms, with no surface and no hydrogen of their own. A learned potential cooled each from a melt, at 10 K/ps from 1,900 to 700 K, at no pressure. 1 more of this film's cells was dropped for beginning to crystallise. r²SCAN relaxed the cells to zero pressure, though a cube keeps a shear stress of about 1 GPa, and aged them: it put a vacancy (neutral, and +2) or a proton at each O, or a hydride beside each metal atom, relaxed, undid that and relaxed again, and kept any form that was over 0.04 eV lower with no O–O or metal–metal bond. A wider search can still find lower ones. A sputtered or ALD film isn't made so, and its structure may differ.", "known_errors": "An initial-state shift can have the wrong sign beside a defect: in our first 450 or so defects, r²SCAN's hole added 0.4 to 1.0 eV at a hydroxyl, and took 0.3 to 1.0 eV from a metal with trapped electrons, 0.2 ± 0.1 from a hydride's metal and 0.1 ± 0.2 from an O beside a vacancy. Beside a charged defect that was alone, with no free carriers, the shifts would be roughly 0.2 eV higher for each positive charge and lower for each negative one, which can be 100% of them, and that isn't added. The few drawn atoms leave the zero of the shifts with a hole unsure by about 0.04 eV, or 8% of a shift of 0.5 eV. In five defects' cells, a cutoff of 600 eV or four k-points moved r²SCAN's shifts by at most 0.01 eV, or 2% of their mean size. Between gases, such shifts were within about 5% of those of PySCF with all electrons, though each metal had only two or three gases. No larger cell was tried, and no second code has repeated a film.", "lab_check": "Against hydroxyls' measured O 1s shifts in eight crystalline hydroxides and oxyhydroxides, r²SCAN's were 14% (0.16 eV) off on average, mostly too small, which passes our bar of 25%. LAK's and HSE06's were 12% off. In amorphous InGaZnO₄, ZnGa₂O₄ and ZnAl₂O₄, seven separations of O 1s from a metal's line, less the same in that metal's own oxide, were 92% (0.23 eV) off in r²SCAN, which misses that bar, though the sources themselves scatter by 0.1 to 0.3 eV. The shifts of metal–metal bonds in GaSe and InSe had the right sign and were 33% too small, but are too few for a test. No shift at a vacancy or a hydride was checked.", "series": "XPS shifts: pairs of H in oxygen vacancies in amorphous In–Ga–Zn oxide (In:Ga:Zn = 3:1:2)", "cell": {"name": "cell 1, site 154", "atoms_with_no_defect": "In36 Ga12 Zn24 O96", "side_Å": 12.97, "film's_density_g/cm³": 6.19}, "charge": "+2", "hydrogen_is": "one H on metal and a hydroxyl", "metals_about_the_vacant_site_in_the_perfect_film": "InGaZn2", "atoms_within_4_Å_of_the_defect_or_described_below,_by_their_numbers_in_this_cell,_xyz_in_Å": "the vacant site: 0.41 -0.29 -0.33; H 167: 0.00 0.00 0.00; H 168: -2.17 1.15 -1.58; O 105: -1.50 1.02 -2.35; O 109: -3.16 1.58 -0.49; Zn 68: 0.11 1.15 -1.24; Zn 52: -1.15 -1.41 0.62; Ga 41: 1.59 0.27 1.19; O 96: 2.29 -1.15 0.14; Zn 50: -4.51 1.36 -1.92; In 24: -2.40 3.56 -0.62; In 4: -2.11 -0.82 -3.29; O 74: 0.39 1.30 2.31; O 165: -3.07 3.48 -2.60; O 157: -4.08 -0.63 -2.49; O 128: -0.33 2.95 -0.52; In 7: -1.86 2.63 -4.02; O 161: 2.51 1.67 0.31; O 89: 1.69 1.45 -2.37; In 17: 2.60 -1.66 -1.91; O 83: -2.18 -1.85 -1.01; O 160: -2.21 -0.52 2.01; Zn 59: -3.69 0.58 1.03; O 76: -0.24 -3.05 0.86; O 112: -0.30 -1.78 -3.19; Ga 47: 3.24 1.34 -1.34; O 110: 1.44 -3.33 -1.52; O 133: -1.90 0.78 -5.02; Ga 43: -4.04 -1.71 -0.95; Zn 49: 0.05 3.16 1.53; In 10: -0.76 -3.33 -1.81; O 144: 2.47 -0.45 2.69; Zn 54: 1.55 -3.70 0.41; O 106: -0.01 3.43 -3.52; In 32: -1.30 0.55 3.52; O 73: -5.41 1.80 -3.62; Ga 45: 0.31 4.21 -1.83; O 98: 4.15 -0.23 -1.72", "about_this_form": ["The film doesn't go back once this defect is undone, so its changes include a lasting rearrangement."], "atoms": [{"line": "O 1s of atom 105", "is": "a hydroxyl's O", "neighbours_(and_how_many_O_each_metal_has)": "Zn at 1.97 Å (3 O), In at 2.15 Å (6 O), In at 2.35 Å (5 O); H at 1.024 Å", "from_the_defect_Å": 1.02, "in_the_perfect_film": "Zn at 1.89 Å (4 O), In at 2.06 Å (6 O), In at 2.11 Å (5 O)", "moved_from_there_Å": 0.39, "initial-state_shift_in_r²SCAN_eV": 0.6, "of_which_the_change_from_the_perfect_film_eV": 1.15, "shift_with_the_hole_eV": {"r²SCAN": 1.2, "LAK": 1.31, "HSE06": 1.2}}, {"line": "Zn 2p of atom 68", "is": "the nearest metal to an H on metal", "neighbours": "O at 1.96, 1.97 and 1.99 Å; H at 1.70 Å; nearest metal Ga at 2.98 Å", "from_the_defect_Å": 1.7, "in_the_perfect_film": "O at 1.89, 1.94, 1.96 and 2.02 Å; nearest metal Zn at 2.90 Å", "moved_from_there_Å": 0.99, "initial-state_shift_in_r²SCAN_eV": 0.85, "of_which_the_change_from_the_perfect_film_eV": 0.83, "shift_with_the_hole_eV": {"r²SCAN": 0.59, "LAK": 0.58, "HSE06": 0.63}}], "other_atoms_within_4_Å": {"columns": "the atom (and its neighbours), its distance from the defect in Å, its initial-state shift in r²SCAN, and the change in that from the perfect film, in eV", "rows": ["O 109 (InZn2, was InZn3) 1.54 -0.10 -0.36", "Zn 52 (3 O and 1 H, was 4 O) 1.92 0.59 0.33", "Ga 41 (4 O and 1 H, was 5 O) 2.00 0.39 0.02", "O 96 (In2Ga, was InGaZn2) 2.12 -0.33 -0.19", "Zn 50 (4 O) 2.37 -0.15 -0.41", "In 24 (5 O) 2.61 -0.06 -0.29", "In 4 (6 O) 2.61 -0.07 0.16", "O 74 (InGaZn2) 2.68 0.50 0.13", "O 165 (In2Zn, was In2Zn2) 2.70 -0.09 -0.67", "O 157 (InGaZn2, was InGaZn) 2.77 -0.05 -0.12", "O 128 (InGaZn2) 2.79 0.53 0.05", "In 7 (5 O) 2.87 0.27 0.17", "O 161 (InGa2) 2.94 0.32 -0.04", "O 89 (Ga2Zn, was InGa2) 2.97 0.45 -0.02", "In 17 (5 O) 3.03 0.25 -0.53", "O 83 (In2GaZn) 3.03 0.01 -0.30", "O 160 (In2Zn2) 3.04 0.69 0.09", "Zn 59 (4 O) 3.08 0.07 -0.04", "O 76 (InZn2) 3.08 -0.70 -0.05", "O 112 (In2Zn, was In3Zn) 3.31 -0.24 -0.47", "Ga 47 (4 O) 3.42 0.05 0.02", "O 110 (In2Zn2) 3.42 0.08 0.17", "O 133 (In4) 3.47 0.62 0.32", "Ga 43 (4 O) 3.48 0.09 0.02", "Zn 49 (4 O) 3.52 -0.10 -0.15", "In 10 (6 O) 3.58 -0.16 -0.06", "O 144 (In3Ga) 3.66 0.06 0.21", "Zn 54 (4 O) 3.67 -0.49 -0.41", "O 106 (InGa2) 3.69 0.62 0.07", "In 32 (5 O, was 6 O) 3.79 0.46 -0.04", "O 73 (In2Zn, was In3) 3.88 -0.28 0.20", "Ga 45 (4 O) 3.94 0.34 -0.01", "O 98 (In2GaZn, was InGaZn) 3.99 -0.12 0.04"]}, "initial-state_shifts_in_r²SCAN_of_the_cell's_94_O_other_than_a_hydroxyl's": {"mean_change_from_the_perfect_film_of_the_18_within_4_Å_eV": -0.05, "greatest_eV": {"here": 0.73, "at_the_same_sites_in_the_perfect_film": 0.81}, "number_over_+0.8_eV": {"here": 0, "at_the_same_sites_in_the_perfect_film": 1}}, "rough_addition_to_the_shifts_beside_the_defect_if_it_were_alone,_with_no_background_or_free_carriers,_as_a_point_charge_in_the_film's_calculated_static_permittivity_eV": 0.38, "mean_seconds_for_one_hole_on_16_vCPUs,_with_the_last_two_starting_from_r²SCAN's_orbitals": {"the start in PBEsol": 250, "r²SCAN": 407, "LAK": 550, "HSE06": 2920}, "run_times": ["r²SCAN ground state, with core levels and field gradients, in VASP, 2 runs (168 to 169 atoms): 529 to 599 s each on 16 vCPUs (AMD EPYC).", "single points with a core hole in r²SCAN, then LAK, then HSE06, in VASP, 2 runs (169 atoms): 3,961 to 4,298 s each on 16 vCPUs (Intel Xeon).", "LAK ground state, with core levels and field gradients, in VASP (169 atoms): 852 s on 16 vCPUs (AMD EPYC).", "HSE06 ground state, with core levels and field gradients, in VASP (169 atoms): 2,690 s on 16 vCPUs (Intel Xeon)."]}